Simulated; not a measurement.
{"formula": "HfC", "space_group": "Fm-3m", "property": "the elastic constants, and the bulk, shear and Young's moduli", "method": {"name": "small strains, starting from the crystal as relaxed in rev-vdW-DF2", "program": "VASP 6.6.1", "run_in": "rev-vdW-DF2", "as_run": ["VASP strained the relaxed crystal, in rev-vdW-DF2."], "in_general": "The cell is strained slightly along each independent direction, its atoms are relaxed, and the elastic constants are read from the stresses, in the ground state's own method and magnetic order. The moduli are Hill's means for a dense polycrystal at 0 K. They say how a perfect crystal gives at first, and nothing of when it yields or breaks. Our DFT code, VASP or ABINIT gives the forces and stresses, and our own scripts fit the constants to them. Outside our DFT code they also relax the atoms, and they correct VASP's stress for its cutoff."}, "notes": ["VASP strained the relaxed crystal, in rev-vdW-DF2."], "structure": {"cell": {"a": 4.635}, "sites": [["Hf", "4a", 0, 0, 0], ["C", "4b", 0.5, 0.5, 0.5]], "relaxed_in": "rev-vdW-DF2", "starting_structure": "a calculated one from the Materials Project"}, "values": {"bulk_modulus_in_GPa": 248, "shear_modulus_in_GPa": 187, "Young's_modulus_in_GPa": 449}, "notes_on_the_results": {"notes": ["Elastic constants in GPa (atoms relaxed under strains of about 2%): C₁₁ = 534, C₁₂ = 105, C₄₄ = 171.", "A polycrystal, by Hill's mean: bulk modulus 248 GPa, shear modulus 187 GPa, Young's modulus 449 GPa, Poisson's ratio 0.20."]}, "run_times": {"this_calculation": ["The learned potential PET-OMat, finite-difference Hessian to precondition DFT's relaxation, 2 runs (2 atoms): 1 s each on 4 vCPUs (AMD EPYC).", "VASP, rev-vdW-DF2 relaxation in a fixed cell for the elastic constants, 2 runs (2 atoms, 25×25×25 k-mesh, 1 step): 78 to 98 s each on 16 vCPUs (Intel Xeon).", "Together these used 47 vCPU-minutes."]}}